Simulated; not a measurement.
{"formula": "LiPaS3", "space_group": "C2/m", "property": "orbital make-up of the electronic states", "method": {"name": "r²SCAN+rVV10, with Löwdin's projections of the states", "program": "our DFT code", "known_error": "In our tests on 61 crystals, our DFT code and VASP agreed within 0.05 eV on a centre and 1 point on a share nine times in ten, but another choice of orbitals often changes a share by 10 to 60% of itself, and typically moves a centre by 0.1 eV, or by 0.3 for an early metal's d and 0.7 for a metal's p."}, "notes": ["Our DFT code projects the states on free atoms' orbitals, made orthogonal by Löwdin's method, and our own script averages over energy, so counts and shares are approximate.", "A shell's centre is the mean energy of the middle 80% of its filled states, over all its element's atoms, and its marks are the means around their 10% and 90% points. Its count includes its share of the bonds, so a formally empty shell has one too.", "Energies are from the valence-band top, and states are counted down to −12 eV, or −17 for Pa 6d and S 3p. A shell may have gaps between its marks, so its centre is a mean and needn't be a level. Weight in a distant band can pull a mark far out, and the centre too.", "In reality the 5f states of Pa are much changed by spin–orbit coupling and by correlation, which are left out, so their figures are only a rough guide.", "The shares of the highest filled and the lowest empty state are means over any states that are degenerate with them. Those within 0.3 eV can differ, since a flatter band nearby can outweigh that state.", "The rest of the states lies in shells that aren't named, such as most elements' outer s, or in no orbital, as between the atoms. Most metals' empty p shells aren't projected on, so their neighbours' counts and shares take in part of that weight.", "The d shell of Pa is wide enough to take in part of the neighbours' states, so its weight in the filled states can be too high.", "The remaining notes are on the crystal's structure and ground state.", "Few compounds of Pa have been made, so a missing competing phase is likelier than usual.", "The gap in r²SCAN+rVV10 is typically 20 to 30% too narrow, by our tests.", "With spin–orbit coupling a gap in r²SCAN+rVV10 is usually too narrow, so it needn't be nearer the real one than the gap without."], "values": {"filled_shells": {"Pa 6d": {"electrons_per_atom": 2.7, "centre_eV": null, "lower_mark_eV": null, "upper_mark_eV": -1.1}, "Pa 5f": {"electrons_per_atom": 1.7, "centre_eV": -0.97, "lower_mark_eV": -3.3, "upper_mark_eV": -0.3}, "S 3p": {"electrons_per_atom": 4.5, "centre_eV": -1.5, "lower_mark_eV": -2.9, "upper_mark_eV": -0.4}}, "shares_within_0.3_eV_of_the_valence_band_top_percent": {"S 3p": 83, "Pa 5f": 12, "Pa 6d": 2, "the rest": 3}, "shares_within_0.3_eV_of_the_conduction_band_bottom_percent": {"Pa 5f": 92, "Pa 6d": 3, "S 3p": 2, "the rest": 2}, "shares_of_the_highest_filled_state_percent": {"S 3p": 89, "Pa 5f": 8, "the rest": 2}, "shares_of_the_lowest_empty_state_percent": {"Pa 5f": 99, "S 3p": 1, "the rest": 1}}, "structure": {"cell": {"a": 6.739, "b": 12.101, "c": 6.301, "beta": 109.51}, "sites": [["Li", "4g", 0, 0.1563, 0], ["Pa", "4h", 0, 0.3376, 0.5], ["S", "4i", 0.2716, 0, 0.2572], ["S", "8j", 0.2431, 0.3119, 0.2518]], "relaxed_in": "r²SCAN+rVV10", "starting_structure": "a calculated one from the Alexandria database"}, "ground_state": {"method": "r²SCAN+rVV10", "program": "our DFT code", "energy_above_hull_meV_per_atom": 44, "magnetic_order": "none"}, "notes_on_the_results": {"notes": ["Part of Pa 6d lies far down, among the s bands, which pull its lower mark down to −11.4 eV, and can pull its centre too, which comes out at −3.79 eV, so neither is given as a value."]}, "run_times": {"this_property": ["Our DFT code, r²SCAN+rVV10 single point with density of states (10 atoms, 5×5×5 k-mesh, 10×10×10 k-mesh for the density of states): 23 s on 16 vCPUs (Intel Xeon)."]}}